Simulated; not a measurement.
{"title": "SiH₂(g) → SiH₂*, at a bare Si atom on otherwise H-covered 4H-SiC(11-20)", "sort": "addition to dangling bonds", "process": "epitaxy on 4H-SiC from the vapour, or its doping, pretreatment or contamination", "equation": "SiH₂(g) → SiH₂*", "surface": "H-covered 4H-SiC(11-20): the unreconstructed a-plane. Each dangling bond bears H, except at the reacting site. The site is two bonded surface atoms (Si and C), of which the first bears nothing and the second H. The step takes place at the first of those two atoms. What it costs to uncover a site isn't counted. In the equation, * marks a group on the surface.", "molecules": ["silylene"], "series": [{"series": "addition to dangling bonds, as the reaction changes (crystal: 4H-SiC; face: (11-20); cover of the other sites: H; other atom's group: H; at a bare Si atom)", "what_changes": "the reaction", "here": "SiH₂(g) → SiH₂*"}, {"series": "addition to dangling bonds, as the face changes (reaction: SiH₂(g) → SiH₂*; crystal: 4H-SiC; cover of the other sites: H; other atom's group: H)", "what_changes": "the face", "here": "(11-20), at a bare Si atom"}], "method": {"slab": "The slab has 5 atomic layers, and was built at the bulk's r²SCAN+rVV10 lattice constants. Its lowest layer is held, as is the underside's ending of H. The top's reconstruction and cover were chosen, and weren't tested against others. For this record DFT relaxed all but the 32 held atoms of the slab's 111 (Si₄₀C₄₀H₃₁), in a periodic cell of 10.65 by 10.07 Å at 90° (1.07 nm²) that is 25 Å high.", "dft": "Plane-wave PAW DFT in our DFT code, with a cutoff of 510 eV (around which the plane waves fade out), a 2×2 mesh of k-points shifted from Γ by 0.5 and 0.5 of a step, Gaussian smearing of 0.02 eV and a dipole correction. Each gas is one molecule in a box, at the same cutoff. Structures were converged on r²SCAN+rVV10's own forces, to 0.03 eV/Å unless a doubt says otherwise, by our optimiser, in which a learned potential only chooses the next point. Each energy is then a single point with a search for lower electronic states, magnetic ones included. The values in HSE06-D3(BJ), rev-vdW-DF2, RPBE and ωB97M-V are such single points on r²SCAN+rVV10's structures, and not those methods' own minima or saddles. RPBE has no dispersion term, so can put a state that dispersion binds, as it does a large adsorbed molecule, far too high.", "search": "Paths were searched with the potential PET-MAD (PET-MAD-S 1.6, learned from r²SCAN without spin), with D3(BJ) added. From 1 choice of reacting atoms it relaxed 80 poses with the bonds half made, tried to climb from 11 of them to saddles, and drove the bonds from 10 other starts, and found 10 paths, repeats included. One of the lowest paths was then tried in DFT. A lower path, or another reaction altogether, may exist. Any barrier between the gas and the path's start wasn't searched for in DFT.", "clusters": "A value “on a cluster” is the slab's in ωB97M-V, plus the named method's less ωB97M-V's on C3H11Si2, which is cut from each structure around the reacting atoms, with H on its 7 cut bonds. A gas is its own cluster. Those runs are our DFT code's, all-electron and scalar-relativistic, with the functionals in x2c-TZVPPall with added diffuse functions, and with no counterpoise correction. CCSD(T) is on restricted Hartree–Fock orbitals, with a frozen core and frozen natural orbitals, in x2c-TZVPPall, and MP2 adds the step to x2c-QZVPPall with diffuse functions, without extrapolating. Whatever the cluster leaves out, such as most of a molecule's binding by dispersion, stays the hybrid's. As a test of the cut, the change from r²SCAN+rVV10 to ωB97M-V in the reaction energy differs by 0.08 eV between cluster and slab, or 3% of that value.", "zero_point_terms": "They are harmonic, from the vibrations of 10 atoms at and around the reacting bonds, with all the others held. Each is for r²SCAN+rVV10's own states, and needn't suit a method whose value is between others.", "warnings": "The optimiser's points go through the program's interface for dynamics, which can warn of a trajectory's energy whenever the search jumps to an unrelated structure. A real change of electronic state at a given structure shows against its single point, and is then listed as a doubt."}, "known_errors": ["This sort of step missed our check against measurements. Against the measured activation energy of acetylene's sticking on Si(001), with zero-point terms added and the lowest of our mechanisms, r²SCAN+rVV10 was 0.50 eV too low (311% of its size). On the same structures the error was 0.48 eV (302%) in HSE06-D3(BJ), 0.41 eV (255%) in rev-vdW-DF2, 0.01 eV (6%) in RPBE. An apparent activation energy of sticking is only a rough measure of the saddle's energy from the gas.", "In 94 random steps of this kind, a second search with two to four times the tries found a path more than 0.1 eV lower, or one with no barrier, in 6, where barriers averaged 1.0 eV. Six slower ones hadn't ended, and neither search can find a mechanism that wasn't among its routes.", "On our structures, mostly of non-metals, VASP's single points repeated 133 of r²SCAN+rVV10's barriers to 0.008 eV on average (1% of their mean size), and 159 reaction energies to 0.012 eV (1%). A finer k-mesh moved such values by under 0.01 eV on average (under 1%), and by 0.17 eV at most.", "Energies are electronic ones, extrapolated to no smearing, with no zero-point, thermal or entropy terms and no spin–orbit coupling. They hold for this slab and coverage, and the slab's size wasn't varied for this case."], "doubts": ["Some of these results are doubtful; see the notes after them."], "reacting_bonds": {"site_and_mechanism": "one Si atom bonds to the bare site", "bonds_to_form": ["Si112–Si9"]}, "outcome": "No barrier was found along this path. DFT followed it downhill to the reacted state. It starts 0.54 eV below the reactants apart, with the gas's nearest atom 3.2 Å from one of the surface's.", "values": [{"quantity": "barrier from the path's start to its end", "definition": "No saddle was found, in r²SCAN+rVV10. The other methods didn't test that.", "eV": {"r²SCAN+rVV10": 0.0}}, {"quantity": "reaction energy", "definition": "The energy of the path's end less that of the reactants apart. It's negative where the step releases energy. The product is the minimum in which this path ends, and may not be the lowest.", "eV": {"r²SCAN+rVV10": -2.75, "CCSD(T) on a cluster": -2.55, "HSE06-D3(BJ)": -2.92, "rev-vdW-DF2": -2.5, "RPBE": -2.04, "ωB97M-V": -2.51}, "agreement": "The slab's 4 methods with dispersion agree on the sign, and span 0.42 eV, or 15% of r²SCAN+rVV10's value. RPBE, without dispersion, has the same sign as r²SCAN+rVV10.", "zero_point_term_to_add_eV": {"r²SCAN+rVV10": 0.12}}], "states": {"about": "All of these are r²SCAN+rVV10's, unless a key names another method. An atom's number is its place in the cell, and a bonded neighbour is any atom within about 1.3 times the sum of the covalent radii, which at a saddle can be a mere contact. Energies count from the surface before the step, with any arriving gas far away. Stiff vibrations are the harmonic ones above 1300 cm⁻¹, of the atoms around the reacting bonds alone. Bader's charges are left out where their basins were doubtful, and on a slab with covalent bonds between like atoms, where their signs can mislead. Löwdin's are on another scale, and are too positive by the electrons that their orbitals miss, as their mean shows. Atoms' moments are Hirshfeld's. A slab's gap and edges are those of the whole thin slab at its k-points, surface states and underside included, so they aren't the material's own. Those points omit Γ, so they can overstate even the slab's gap, and serve only to compare states. Where a molecule has no bound empty level, its LUMO is a state of its box. The dipole is the whole cell's, and is positive where its positive end is on top.", "in_order": [{"state": "the surface before the step", "is": "a minimum", "stiff_vibrations_per_cm": [3029, 3034], "bonded_neighbours_Å": {"Si9": "C8 1.87, C11 1.88, C23 1.88"}, "bader_charges_e": {"Si9": 2.15}, "loewdin_charges_e": {"Si9": 0.8, "mean of all atoms": 0.04}, "moments_muB": {"cell": 1.0, "Si9": 0.6}, "gap_eV": {"r²SCAN+rVV10": 1.9, "HSE06-D3(BJ)": 2.34}, "band_edges_from_the_vacuum_eV": {"r²SCAN+rVV10": {"highest_filled": -4.56, "lowest_empty": -2.66}, "HSE06-D3(BJ)": {"highest_filled": -4.84, "lowest_empty": -2.5}}, "dipole_e_Å": -0.01}, {"state": "the arriving gas", "is": "a molecule of SiH₂", "stiff_vibrations_per_cm": [2040, 2044], "bonded_neighbours_Å": {"Si112": "H114 1.52, H113 1.52"}, "bader_charges_e": {"Si112": 1.38}, "loewdin_charges_e": {"Si112": 0.29, "mean of all atoms": 0.05}, "homo_lumo_gap_eV": {"r²SCAN+rVV10": 2.58, "HSE06-D3(BJ)": 3.01}}, {"state": "the path's start", "is": "no minimum, but the point from which DFT's free relaxation began, as the potential's search placed it", "energy_eV": -0.54, "lengths_Å": {"Si112–Si9": 3.77}}, {"state": "the path's end", "is": "a minimum", "energy_eV": -2.75, "lengths_Å": {"Si112–Si9": 2.35}, "stiff_vibrations_per_cm": [2161, 2184, 3022, 3033], "bonded_neighbours_Å": {"Si9": "C8 1.87, C11 1.88, C23 1.89, Si112 2.35", "Si112": "H114 1.49, H113 1.49, Si9 2.35"}, "loewdin_charges_e": {"Si9": 0.87, "Si112": 0.16, "mean of all atoms": 0.04}, "moments_muB": {"cell": 1.0, "Si112": 0.71}, "gap_eV": {"r²SCAN+rVV10": 2.1, "HSE06-D3(BJ)": 2.5}, "dipole_e_Å": -0.1}]}, "structures": {"about": "Positions in Å of the reacting groups and the atoms that hold them, with the vacuum along +z. The slab is periodic in its plane, so two bonded atoms may be printed a cell apart. The minima and saddles are r²SCAN+rVV10's.", "the path's start": "C8 6.20 4.39 13.34; Si9 4.47 5.08 13.38; C11 4.45 6.95 13.34; C23 3.55 4.41 11.86; Si112 4.15 5.17 17.14; H113 5.61 5.50 17.39; H114 3.66 6.60 17.32", "the path's end": "C8 6.20 4.39 13.31; Si9 4.46 5.06 13.37; C11 4.46 6.94 13.31; C23 3.55 4.40 11.84; Si112 3.73 4.49 15.53; H113 4.90 4.34 16.43; H114 2.78 5.46 16.15"}, "notes_on_the_results": {"doubts": ["The single point of the arriving gas has a force of 0.24 eV/Å, where the run that made its structure had 0.01."]}, "run_times": ["relaxations with the learned potential PET-MAD and D3(BJ) (111 atoms): 22 s on 8 vCPUs (Intel Xeon).", "search for the step's paths with the learned potential PET-MAD and D3(BJ) (114 atoms): 533 s on 16 vCPUs (AMD EPYC).", "r²SCAN+rVV10 relaxation in our DFT code, with the learned potential PET-MAD choosing the steps (111 atoms): 110 s on 16 vCPUs (AMD EPYC).", "r²SCAN+rVV10 single point in our DFT code, with a search for lower electronic states, 3 runs (111 to 114 atoms): 77 to 186 s each on 16 vCPUs (AMD EPYC, Intel Xeon).", "r²SCAN+rVV10 relaxation of a molecule in our DFT code, with the learned potential PET-MAD choosing the steps (3 atoms): 16 s on 8 vCPUs (AMD EPYC).", "r²SCAN+rVV10 single point of a molecule in our DFT code, with a search for lower electronic states (3 atoms): 55 s on 8 vCPUs (AMD EPYC).", "r²SCAN+rVV10 search for saddles and their ends in our DFT code, with the learned potential PET-MAD choosing the steps (114 atoms): 348 s on 16 vCPUs (Intel Xeon 6975P-C).", "rev-vdW-DF2 single point of a molecule in our DFT code, with a search for lower electronic states (3 atoms): 14 s on 8 vCPUs (AMD EPYC).", "RPBE single point of a molecule in our DFT code, with a search for lower electronic states (3 atoms): 8 s on 8 vCPUs (AMD EPYC).", "HSE06-D3(BJ) single point of a molecule in our DFT code, with a search for lower electronic states (3 atoms): 20 s on 8 vCPUs (AMD EPYC).", "ωB97M-V single point of a molecule in our DFT code, with a search for lower electronic states (3 atoms): 45 s on 8 vCPUs (AMD EPYC).", "rev-vdW-DF2 single point in our DFT code, with a search for lower electronic states, 2 runs (111 to 114 atoms): 49 to 226 s each on 16 vCPUs (AMD EPYC, Intel Xeon).", "RPBE single point in our DFT code, with a search for lower electronic states, 2 runs (111 to 114 atoms): 37 to 46 s each on 16 vCPUs (AMD EPYC).", "HSE06-D3(BJ) single point in our DFT code, with a search for lower electronic states (111 atoms): 16 s on one H200.", "ωB97M-V single point in our DFT code, with a search for lower electronic states (111 atoms): 46 s on one H200.", "HSE06-D3(BJ) single point in our DFT code, with a search for lower electronic states (114 atoms): 289 s on 16 vCPUs (Intel Xeon).", "ωB97M-V single point in our DFT code, with a search for lower electronic states (114 atoms): 1,194 s on 16 vCPUs (AMD EPYC).", "r²SCAN+rVV10 force constants by finite differences in our DFT code, 2 runs (111 to 114 atoms): 462 to 767 s each on 16 vCPUs (AMD EPYC).", "r²SCAN+rVV10 force constants by finite differences in our DFT code (3 atoms): 43 s on 8 vCPUs (AMD EPYC).", "single points of a molecule or a capped cluster in HSE06-D3(BJ), ωB97M-V, r²SCAN+rVV10, in a triple-zeta basis, in our DFT code, 3 runs (3 to 16 atoms): 4 to 24 s each on 8 vCPUs (AMD EPYC, Intel Xeon).", "CCSD(T) of a molecule or a capped cluster in a triple-zeta basis, with MP2 in a quadruple-zeta one, in our DFT code, 3 runs (3 to 16 atoms): 5 to 255 s each on 8 vCPUs (AMD EPYC, Intel Xeon)."]}